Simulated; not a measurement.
{"formula": "PbLaFe2O6", "space_group": "Imm2", "property": "Bader charges", "method": {"name": "r²SCAN+U (U = 2.5 eV on Fe), with Bader's analysis of the density", "program": "our DFT code", "known_error": "In our tests on over 100 crystals, our DFT code's and VASP's mean charges of an element differed by 0.01 e in the median, and by about 0.3 e at most, in perchlorates, where our DFT code's match a calculation with all the electrons."}, "notes": ["A Bader charge is not an oxidation state: in a salt it's usually smaller, and in an alloy it also counts how the atoms share the space.", "Our own script averages the atoms' charges, and gives any maximum of the density on a bond between two like atoms of a non-metal or metalloid to those atoms.", "Electrons between the atoms, as in an electride, count as an atom's unless the density has a maximum there.", "The values leave out spin–orbit coupling.", "The remaining notes are on the crystal's structure and ground state.", "r²SCAN+U can choose the wrong magnetic order, or give one to a crystal that really has none."], "caution": "The crystal's structure or ground state is in some doubt; see the notes after the results.", "values": {"mean_charges_e": {"Pb": 1.43, "La": 2.19, "Fe": 1.95, "O": -1.25}, "mean_basin_volumes_Å3": {"Pb": 18.0, "La": 17.6, "Fe": 7.0, "O": 11.7}}, "structure": {"cell": {"a": 5.519, "b": 7.779, "c": 5.566}, "sites": [["Pb", "2a", 0, 0, 0], ["La", "2b", 0, 0.5, 0.0095], ["Fe", "4d", 0, 0.2501, 0.5047], ["O", "2a", 0, 0, 0.4587], ["O", "2b", 0, 0.5, 0.5694], ["O", "8e", 0.2452, 0.2802, 0.25]], "relaxed_in": "r²SCAN+U (U = 2.5 eV on Fe)", "starting_structure": "a calculated one from the Alexandria database"}, "ground_state": {"method": "r²SCAN+U", "program": "our DFT code", "energy_above_hull_meV_per_atom": 83, "magnetic_order": "ferromagnetic", "kind_of_order_is_decided_in_this_method": false}, "notes_on_the_results": {"notes": ["The remaining notes are on the crystal's structure and ground state.", "The crystal's relaxation moved far from the starting structure.", "The crystal's relaxation began in space group Pmn2_1 with 20 atoms in the primitive cell, and ended within 0.03 Å of the higher symmetry of space group Imm2.", "The magnetic order is undecided, since the lowest states are too close to rank with confidence.", "The crystal comes out as a metal with its U, which suits insulators: a U favours moments, and an order of charges or orbitals that would open a gap can be missed."]}, "run_times": {"this_property": ["Our DFT code, r²SCAN+U single point with Bader charges (20 atoms, 480 k-points, spin-polarised): 2.8 min on 16 vCPUs (Intel Xeon)."]}}